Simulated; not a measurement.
{"formula": "C8H16Mn3N6O16", "space_group": "P-1", "property": "band gap and magnetic moments under pressure", "method": {"name": "r²SCAN+U+rVV10 (U = 1.7 eV on Mn), from cells of slightly less and more volume with the shape and atoms relaxed, at 0 K", "program": "dft", "known_error": "In our tests of r²SCAN on nine mostly stiff crystals without moments, the gap's dE/d ln V was on average 1.0 eV from the measured one and its dE/dP 7 meV per GPa, though a soft crystal's error per GPa can be many times that, and those tests say nothing of a magnet's slopes."}, "notes": ["Its molecules, chains or layers are only weakly bound to one another, so the modulus, and any slope per GPa, is rough.", "The remaining notes are on the crystal's structure and ground state.", "In our tests on oxides of divalent Mn or Ni, the gap in r²SCAN with a U was mostly too narrow, by up to 1.8 eV.", "r²SCAN+U+rVV10 can choose the wrong magnetic order, or give one to a crystal that really has none."], "caution": "The crystal's structure or ground state is in some doubt; see the notes after the results.", "structure": {"cell": {"a": 7.115, "b": 7.213, "c": 9.628, "alpha": 80.69, "beta": 88.3, "gamma": 76.74}, "sites": [["Mn", "1a", 0, 0, 0], ["Mn", "2i", 0.2793, 0.64, 0.4083], ["C", "2i", 0.3151, 0.481, 0.7331], ["C", "2i", 0.3644, 0.9017, 0.8253], ["C", "2i", 0.4192, 0.8053, 0.9713], ["C", "2i", 0.4483, 0.3571, 0.8439], ["O", "2i", 0.0275, 0.2639, 0.5932], ["O", "2i", 0.0475, 0.2717, 0.0315], ["O", "2i", 0.1507, 0.5673, 0.7626], ["O", "2i", 0.1957, 0.0068, 0.8103], ["O", "2i", 0.2076, 0.3805, 0.3476], ["O", "2i", 0.3209, 0.9065, 0.4656], ["O", "2i", 0.3878, 0.4887, 0.6099], ["O", "2i", 0.4835, 0.8734, 0.727], ["N", "2i", 0.2882, 0.8323, 0.0735], ["N", "2i", 0.3724, 0.7281, 0.1916], ["N", "2i", 0.4129, 0.3129, 0.9813], ["H", "2i", 0.0339, 0.6496, 0.9062], ["H", "2i", 0.0978, 0.1581, 0.6636], ["H", "2i", 0.1065, 0.2709, 0.5087], ["H", "2i", 0.0808, 0.4058, 0.3014], ["H", "2i", 0.176, 0.3027, 0.0247], ["H", "2i", 0.3034, 0.2962, 0.2963], ["H", "2i", 0.3737, 0.8983, 0.56], ["H", "2i", 0.3986, 0.9716, 0.3979]], "relaxed_in": "r²SCAN+U+rVV10 (U = 1.7 eV on Mn)", "starting_structure": "a measured one from the Crystallography Open Database"}, "values": {"gap_slope_with_pressure_meV_per_GPa": -152, "gap_slope_with_log_volume_eV": 3.84, "least_direct_gap_slope_with_log_volume_eV": 4.04, "log_moment_slope_with_log_volume": 0.01, "hydrostatic_bulk_modulus_GPa": 25.3}, "ground_state": {"method": "r²SCAN+U+rVV10", "program": "dft", "energy_above_hull_meV_per_atom": 115, "band_gap_eV": 2.49, "magnetic_order": "ferrimagnetic", "kind_of_order_is_decided_in_this_method": false}, "notes_on_the_results": {"notes": ["With 2% less and more volume (steps of 0.02 in ln V), and the shape and atoms relaxed, in the same magnetic order, the pressure changes by +0.55 and −0.46 GPa, which is a bulk modulus of 25.3 GPa. Each 1% of volume changes a by 0.24%, b by 0.81% and c by 0.12%, and the angles too.", "The r²SCAN+U+rVV10 gap changes by −81 meV when squeezed and by +73 meV when stretched, so dE/d ln V is 3.84 eV and dE/dP is −151.7 meV per GPa.", "The least direct gap changes by −85 meV when squeezed and by +77 meV when stretched, so its dE/d ln V is 4.04 eV and its dE/dP is −159.7 meV per GPa.", "The integral of the spin density's size, which is 0.30 μB per atom, changes by −0.01% when squeezed and by +0.01% when stretched, so d ln m/d ln V is 0.01. The net moment doesn't change.", "The remaining notes are on the crystal's structure and ground state.", "The magnetic order is undecided, since the lowest states are too close to rank with confidence.", "The gap depends on the order: in r²SCAN+U+rVV10 and on the same k-points, another state, with opposed spins and no net moment, has a gap that is 0.09 eV wider."]}, "run_times": {"this_property": ["r²SCAN+U+rVV10 relaxation in a fixed cell, 11 runs (49 atoms, 90 k-points, spin-polarised): from 2.7 min (4 steps) to 5.5 min (8 steps) on 16 vCPUs (AMD EPYC), summing to 46 min.", "r²SCAN+U+rVV10 single point with band energies, 3 runs (49 atoms, 90 k-points, bands at 55 k-points, spin-polarised): 99 s to 1.8 min each on 16 vCPUs (AMD EPYC), summing to 5.2 min.", "Together these used 14 vCPU-hours."]}}